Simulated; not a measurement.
{"formula": "BiNbSe", "space_group": "C2/m", "property": "relaxed structure and formation energy", "method": {"name": "r²SCAN", "program": "dft", "known_error": "On compounds other than oxides and halides in our tests, it missed measured formation enthalpies by 0.06 eV per atom and volumes by 1.6% on average. Its competing phases and elements may have used any of our builds. Put on one zero, their energies agreed within 0.13 meV per atom in nine of ten, but about one magnetic run in fifty ended in another state."}, "notes": ["A learned potential took the relaxation's first steps, and DFT finished it. No distortion of lower symmetry was looked for, except any that an order of spins or orbitals brings, so the crystal may be unstable against one.", "The values with spin–orbit coupling rest on a further run, with no atom moved. All the others leave it out.", "The hull is built from a list of measured and predicted phases of these elements, in the same method. Most of those were relaxed by a learned potential and then loosely by DFT, which in a few left the potential's cell as it was.", "In our tests the cohesive energies of 22 transition metals missed by 0.4 eV per atom on average, and a compound carries its elements' errors in proportion.", "Without spin–orbit coupling, which lowers free atoms of Tl, Pb, Bi and Po, the cohesive energy is too high.", "The states at the Fermi level are averaged over about 0.1 eV.", "The formation energy is relative to rhombohedral Bi, bcc Nb and trigonal Se.", "Our list of phases has no other structure of this formula, so none was compared."], "structure": {"cell": {"a": 15.788, "b": 3.442, "c": 5.332, "beta": 94.52}, "sites": [["Bi", "4i", 0.0492, 0, 0.2609], ["Nb", "4i", 0.2905, 0, 0.6884], ["Se", "4i", 0.3248, 0, 0.2176]], "relaxed_in": "r²SCAN", "before_relaxation": {"source": "a calculated one from the Alexandria database", "space_group": "C2/m", "cell": {"a": 15.914, "b": 3.444, "c": 5.281, "beta": 93.84}, "sites": [["Bi", "4i", 0.0512, 0, 0.2596], ["Nb", "4i", 0.289, 0, 0.697], ["Se", "4i", 0.3289, 0, 0.2215]]}}, "values": {"formation_energy_eV_per_atom": -0.528, "energy_above_hull_meV_per_atom": 81, "cohesive_energy_eV_per_atom": 4.28, "band_gap_eV": 0.0, "states_at_fermi_level_per_eV_per_atom": 0.35, "unenhanced_sommerfeld_coefficient_mJ_per_K2_per_mol_of_atoms": 0.82, "density_g_per_cm3": 8.76, "volume_Å3_per_atom": 24.07, "magnetic_order": "none", "formation_energy_with_spin_orbit_eV_per_atom": -0.525, "band_gap_with_spin_orbit_eV": 0.0, "states_at_fermi_level_with_spin_orbit_per_eV_per_atom": 0.34, "dimensions_of_bonding": 3, "is_polar": false, "nearest_neighbours_Å": {"Nb–Se": 2.58, "Bi–Nb": 3.06}, "neighbours": {"Bi": "2 Nb at 3.06 Å and 4 Bi (1 at 3.08, 1 at 3.09 and 2 at 3.44 Å)", "Nb": "4 Se (2 at 2.58, 1 at 2.61 and 1 at 2.83 Å), 4 Nb (2 at 2.87 and 2 at 3.44 Å) and 2 Bi at 3.06 Å", "Se": "4 Nb (2 at 2.58, 1 at 2.61 and 1 at 2.83 Å)"}, "lowest_mixture_of_other_formulas": [{"formula": "Nb3Se4", "space_group": "P6_3/m", "share_of_atoms": 0.583, "formation_energy_eV_per_atom": -1.028, "structure_is_from": "the Materials Project"}, {"formula": "Bi", "share_of_atoms": 0.278}, {"formula": "Nb3Bi2", "space_group": "I4/mmm", "share_of_atoms": 0.139, "formation_energy_eV_per_atom": -0.067, "structure_is_from": "our own calculations"}], "energy_above_that_mixture_meV_per_atom": 81}, "notes_on_the_results": {"notes": ["Through its 4 Se, Nb shares edges with 4 Nb, and corners with 4 Nb (Nb–Se–Nb 84 to 157°). That count leaves out Bi.", "No lower state came from starting with parallel spins."]}, "run_times": {"relaxation_and_ground_state": ["The learned potential PET-MAD, first guess at the structure, which DFT may not use (6 atoms): 13 s on 4 vCPUs (AMD EPYC).", "r²SCAN single point, 5 runs (6 atoms): from 11 s (240 k-points, light settings) to 24 s (588 k-points) on 4 vCPUs (AMD EPYC), summing to 83 s.", "r²SCAN relaxation, 2 runs (6 atoms, 7 steps): 9 s (288 k-points) and 20 s (588 k-points) on 16 vCPUs (AMD EPYC).", "r²SCAN single point with band energies (6 atoms, 288 k-points, bands at 447 k-points): 13 s on 16 vCPUs (AMD EPYC).", "r²SCAN single point with density of states (6 atoms, 162 k-points, 1,296-point k-mesh for the density of states): 9 s on 16 vCPUs (AMD EPYC).", "r²SCAN+SOC single point with density of states (6 atoms, 162 k-points, 1,296-point k-mesh for the density of states): 31 s on 16 vCPUs (AMD EPYC).", "Together these used 28 vCPU-minutes."]}}